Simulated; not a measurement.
{"formula": "Pd8Ga2Sn", "space_group": "Immm", "property": "relaxed structure and formation energy", "method": {"name": "r²SCAN", "program": "dft", "known_error": "On alloys and other crystals with few anions or none in our tests, it missed measured formation enthalpies by 0.05 eV per atom and volumes by 1.5% on average. Its competing phases and elements may have used any of our builds. Put on one zero, their energies agreed within 0.13 meV per atom in nine of ten, but about one magnetic run in fifty ended in another state."}, "notes": ["A learned potential took the relaxation's first steps, and DFT finished it. No distortion of lower symmetry was looked for, except any that an order of spins or orbitals brings, so the crystal may be unstable against one.", "The values with spin–orbit coupling rest on a further run, with no atom moved. All the others leave it out.", "The hull is built from a list of measured and predicted phases of these elements, in the same method. Most of those were relaxed by a learned potential and then loosely by DFT, which in a few left the potential's cell as it was.", "In our tests the cohesive energies of 22 transition metals missed by 0.4 eV per atom on average, and a compound carries its elements' errors in proportion.", "The states at the Fermi level are averaged over about 0.1 eV.", "A label such as Pd1 counts that element's sites, in the structure's order.", "The formation energy is relative to fcc Pd (ferromagnetic in r²SCAN, unlike the real metal; the moments lower that metal by about 10 meV per Pd atom), α-Ga and grey Sn.", "Our list of phases has no other structure of this formula, so none was compared.", "r²SCAN puts grey tin, the reference for Sn, about 0.1 eV per atom too far below white tin, the metal (against the real difference in Mehl et al., arXiv:2010.07168). So a metal's formation energy can be about 0.1 eV too high for each Sn atom, as our fit to measured intermetallics also finds, with a wide scatter. That changes its energy above the hull only where elemental Sn is a competing phase."], "values": {"formation_energy_eV_per_atom": -0.51, "energy_above_hull_meV_per_atom": 34, "cohesive_energy_eV_per_atom": 4.3, "band_gap_eV": 0.0, "states_at_fermi_level_per_eV_per_atom": 0.32, "unenhanced_sommerfeld_coefficient_mJ_per_K2_per_mol_of_atoms": 0.75, "density_g_per_cm3": 10.78, "volume_Å3_per_atom": 15.54, "magnetic_order": "none", "formation_energy_with_spin_orbit_eV_per_atom": -0.506, "band_gap_with_spin_orbit_eV": 0.0, "states_at_fermi_level_with_spin_orbit_per_eV_per_atom": 0.32, "dimensions_of_bonding": 3, "is_polar": false, "nearest_neighbours_Å": {"Pd–Ga": 2.57, "Pd–Pd": 2.73, "Pd–Sn": 2.73}, "neighbours": {"Pd1": "2 Ga at 2.61 Å, 7 Pd (1 at 2.73, 2 at 2.78 and 4 at 2.85 Å) and 2 Sn at 2.92 Å", "Pd2": "8 Pd (2 at 2.73, 2 at 2.78 and 4 at 2.80 Å), 2 Sn at 2.73 Å and 2 Ga at 2.86 Å [cuboctahedron]", "Pd3": "3 Ga (2 at 2.57 and 1 at 2.66 Å), 8 Pd at 2.73 to 3.09 Å and 1 Sn at 2.76 Å", "Ga": "10 Pd at 2.57 to 2.86 Å", "Sn": "12 Pd (4 at 2.73, 4 at 2.76 and 4 at 2.92 Å) [cuboctahedron]"}, "shortest_distances_of_other_pairs_Å": {"Ga–Sn": 3.84}, "lowest_mixture_of_other_formulas": [{"formula": "Pd13Ga5", "space_group": "C2/m", "share_of_atoms": 0.545, "formation_energy_eV_per_atom": -0.558, "structure_is_from": "the Materials Project"}, {"formula": "Pd3Sn", "space_group": "Pm-3m", "share_of_atoms": 0.364, "formation_energy_eV_per_atom": -0.5, "structure_is_from": "the Materials Project"}, {"formula": "Pd2Ga", "space_group": "Pnma", "share_of_atoms": 0.091, "formation_energy_eV_per_atom": -0.645, "structure_is_from": "the Materials Project"}], "energy_above_that_mixture_meV_per_atom": 34}, "structure": {"cell": {"a": 4.067, "b": 6.927, "c": 12.133}, "sites": [["Pd", "4g", 0, 0.3031, 0], ["Pd", "4i", 0, 0, 0.1506], ["Pd", "8l", 0, 0.2229, 0.3361], ["Ga", "4j", 0.5, 0, 0.3161], ["Sn", "2b", 0, 0.5, 0.5]], "relaxed_in": "r²SCAN", "before_relaxation": {"source": "a calculated one from the Alexandria database", "space_group": "Immm", "cell": {"a": 4.1, "b": 6.989, "c": 12.273}, "sites": [["Pd", "4g", 0, 0.3029, 0], ["Pd", "4i", 0, 0, 0.1506], ["Pd", "8l", 0, 0.2229, 0.3363], ["Ga", "4j", 0.5, 0, 0.3159], ["Sn", "2b", 0, 0.5, 0.5]]}}, "notes_on_the_results": {"notes": ["No lower state came from starting with parallel spins."]}, "run_times": {"relaxation_and_ground_state": ["The learned potential PET-MAD, first guess at the structure, which DFT may not use (11 atoms): 12 s on 4 vCPUs (AMD EPYC).", "r²SCAN single point, 5 runs (11 atoms): from 16 s (48 k-points, spin-polarised) to 52 s (480 k-points) on 4 vCPUs (Intel Xeon), summing to 2.8 min.", "r²SCAN relaxation, 2 runs (11 atoms, 5 steps): 7 s (243 k-points) and 20 s (480 k-points) on 16 vCPUs (Intel Xeon).", "r²SCAN single point with band energies (11 atoms, 300 k-points, bands at 233 k-points): 20 s on 16 vCPUs (AMD EPYC).", "r²SCAN single point with density of states (11 atoms, 135 k-points, 1,080-point k-mesh for the density of states): 13 s on 16 vCPUs (Intel Xeon).", "r²SCAN+SOC single point with density of states (11 atoms, 135 k-points, 1,080-point k-mesh for the density of states): 47 s on 16 vCPUs (Intel Xeon).", "Together these used 40 vCPU-minutes."]}}